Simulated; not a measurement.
{"formula": "LaPd5", "space_group": "P6/mmm", "property": "surface energy and work function", "of": {"face": "(1 0 -1 1)", "terminations": ["half a plane of Pd, with Pd at 0.54 Å and Pd at 1.07 Å beneath it as cut", "half a plane of Pd, with LaPd2 at 1.07 Å beneath it as cut"]}, "method": {"name": "r²SCAN on a slab", "program": "dft", "known_error": "In our r²SCAN tests, work functions were 0.2 eV too low on average and up to 0.7 (37 faces of 16 crystals), and five elements' mean surface energies within 21% of measurement; compounds' are untested."}, "notes": ["The surface stress is rough: in our test on one face of a metal, it went from 0.8 to 1.9 N/m with the mesh and the thickness.", "The cut leaves half of one plane on each side, and a face that ends in a whole plane can have very different values.", "The cut breaks 27.6 Pd–Pd (2.67 to 3.09 Å) and 24.7 La–Pd (3.09 to 3.48 Å) bonds per nm², for the two new faces together.", "The slab's two sides differ, so its energy and stress are their means, and any pair of numbers is in the order of the terminations.", "The slab is bare and stoichiometric. A learned potential (PET-OMat) chose its cut and starting positions, from which r²SCAN relaxed it, with its middle held. A reconstruction may have been missed, and no other thickness was tried."], "values": {"mean_surface_energy_J_per_m2": 1.51, "work_function_eV": [4.44, 4.0], "mean_tensile_surface_stress_averaged_over_directions_N_per_m": 1.3, "outer_atoms_move_out_from_slab_middle_A": [{"Pd": -0.32}, {"Pd": -0.16}]}, "structure": {"cell": {"a": 5.346, "c": 4.465}, "sites": [["La", "1a", 0, 0, 0], ["Pd", "2c", "1/3", "2/3", 0], ["Pd", "3g", 0.5, 0, 0.5]], "relaxed_in": "r²SCAN", "starting_structure": "a measured one from the Crystallography Open Database", "slab": {"atoms": 60, "thickness_A": 16.1, "surface_cell": {"a": 5.35, "b": 12.87, "gamma": 90.0}}}, "ground_state": {"method": "r²SCAN", "program": "dft", "energy_above_hull_meV_per_atom": 0, "magnetic_order": "none"}, "notes_on_the_results": {"notes": ["Another cut of this face gives 1.51 J/m², as the mean of its two sides.", "Another cut of this face gives 1.5 J/m²."]}, "run_times": {"this_property": ["The learned potential PET-OMat, first guess at the structure, which DFT may not use (6 atoms): 16 s on 4 vCPUs (AMD EPYC).", "The learned potential PET-OMat, screening and relaxations of candidate slabs, 4 runs (at most 112 atoms): from 39 s (1 face) to 3.7 min (12 faces) on 16 vCPUs (Intel Xeon), summing to 6.3 min.", "r²SCAN relaxation in a fixed cell, 6 runs (cell with vacuum): from 15 s (24 atoms, 49 k-points, 3 steps) to 3.6 min (60 atoms, 21 k-points, 5 steps) on 16 vCPUs (AMD EPYC), summing to 9.5 min.", "r²SCAN single point, 8 runs: from 23 s (24 atoms, 121 k-points, cell with vacuum) to 3.5 min (60 atoms, 55 k-points, cell with vacuum) on 16 vCPUs (AMD EPYC), summing to 12 min.", "r²SCAN single point, 3 runs (6 atoms): from 17 s (1,815 k-points) to 73 s (2,541 k-points) on 4 vCPUs (AMD EPYC), summing to 2.5 min.", "Together these used 7.6 vCPU-hours.", "These runs were for 6 cuts of its faces together."]}}